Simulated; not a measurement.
{"formula": "As2Se3", "space_group": "C2/m", "property": "a dopant's or impurity's charge states, levels and formation energy", "of": {"defect": "interstitial Cu"}, "series": ["Guests between the atoms in As2Se3 (C2/m)", "Cu between the atoms in different crystals"], "results": {"r²SCAN+rVV10": {"method": {"name": "r²SCAN+rVV10 supercell at one k-point, searched from several starting structures in PBEsol, with more supplied afterwards, corrected for its size, and set against HSE06's band edges, with the energies of the states that are stable or nearly so from a larger supercell of 100 atoms at four k-points", "program": "VASP 6.6.1 for the supercells and the alignment of the band edges, and our DFT code for the host's permittivities, gap in HSE06 and competing phases, with our own scripts for the search, the relaxations and the size correction", "known_error": "As it's run here, against 10 measured levels of interstitials (all in Si or Ge), this method was 0.08 eV off on average, or 7% of the gap (18% at worst), where guessing mid-gap is 27% off. Any that it didn't find in the gap (2) count as at its edge. That passed our mark. For impurities of all sorts it missed our pass mark in Ge, since it lacked over a fifth of the levels and it often mistook the change from one guest to another: 29 levels were 24% of the gap off on average, and mostly too high. The tests of the method as it's run here weren't blind: the calculation, and our rules for which values count, were refined after results on those cases had been seen, though nothing was fitted to them. Formation energies were checked only for 8 interstitial 3d metals in Si, and were 0.43 eV (16%) from measured ones on average, and mostly too low.", "formation_energies": "They are VASP's, all lowered by 0.01 eV, which is our DFT code's difference from it on single points at a charge of +1, each with its own elements. That is because VASP's PAW files here are lighter."}, "values": {"host_band_gap_in_HSE06_eV": 1.06, "stable_charges": [1, -1, -3], "further_charges_may_be_stable": true, "transition_levels": [{"charges": "+1/-1", "above_valence_band_eV": 0.67, "below_conduction_band_eV": 0.39}, {"charges": "-1/-3", "above_valence_band_eV": 0.92, "below_conduction_band_eV": 0.14}], "formation_energy_with_fermi_level_at_valence_band_top_eV": {"+3": 0.47, "+2": 0.34, "+1": 0.17, "0": 1.17, "-1": 1.51, "-2": 3.02, "-3": 3.35}, "formation_energy_with_fermi_level_in_mid_gap_eV": 0.7, "growth_for_these_energies": {"favours_the_defect": "most", "chemical_potentials_from_elements_at_0_K_eV": {"Cu": -0.33}, "in_equilibrium_with": ["elemental As", "solid Cu₉As₄Se₁₂ (structure from our own calculations)"]}, "capture_of_a_carrier": {"charge_before": 0, "captures": "electron", "zero_phonon_line_eV": 0.72, "relaxation_energy_eV": 0.51, "mean_phonon_energy_meV": null, "huang_rhys_factor": null, "classical_barrier_to_nonradiative_capture_eV": null, "emission_peak_if_radiative_eV": null, "emission_width_at_300_K_eV": null}}, "bader_charges": {"method": "Bader's partition of r²SCAN+rVV10's density in our DFT code, on VASP's structures and spins, in units of e. They are usually much smaller than formal charges.", "by_the_cell's_charge": {"+1": {"guest": 0.4, "nearest_neighbours": [{"element": "As", "count": 1, "mean_charge": 0.52, "in_the_perfect_crystal": 0.66}, {"element": "Se", "count": 3, "mean_charge": -0.41, "in_the_perfect_crystal": -0.39}]}, "−1": {"guest": 0.33, "nearest_neighbours": [{"element": "As", "count": 1, "mean_charge": 0.23, "in_the_perfect_crystal": 0.54}, {"element": "Se", "count": 3, "mean_charge": -0.47, "in_the_perfect_crystal": -0.42}]}, "−3": {"guest": 0.4, "nearest_neighbours": [{"element": "Se", "count": 4, "mean_charge": -0.5, "in_the_perfect_crystal": -0.38}]}}}, "second_code": {"method": "Our DFT code repeated the stable states in r²SCAN+rVV10 as single points on VASP's structures and spins, with its own PAW files and its own energies of the elements. It then searched each for a lower electronic state, with the spin free and the atoms held. The structures, the band edges, any change in a larger supercell and any hydrogen-like estimate are taken from the first calculation, so those aren't checked.", "levels_above_valence_band": {"(+1/−1)": {"VASP_eV": 0.67, "dft_eV": 0.67, "difference_as_percent_of_the_gap": 0.4}, "(−1/−3)": {"VASP_eV": 0.92, "dft_eV": 0.92, "difference_as_percent_of_the_gap": 0.2}}, "formation_energy_from_the_elements_in_mid_gap": {"VASP_eV": 0.38, "dft_eV": 0.37, "difference_as_percent": -3.6}, "search_by_charge": {"+1": "It found no state more than 0.05 eV lower.", "−1": "It found no state more than 0.05 eV lower.", "−3": "It found no state more than 0.05 eV lower."}}, "g0w0": {"method": "Our DFT code ran G₀W₀ from r²SCAN, without spin–orbit coupling, on the host's own cell, with a k-mesh of 7×4×3, and on the defect's closed shells, with the supercell's 50 sites and one k-point. A closed shell's quasiparticle gives the level with the atoms held, and our own code corrects that for the cell's size, taking its charge as a point. VASP's energy of the relaxation that follows is added where an electron leaves, and subtracted where one arrives. A level that takes several electrons at once is the mean of its steps. These levels weren't converged in the cell's size or checked against measurements, and a d or f level can depend strongly on the functional from which G₀W₀ starts.", "host's_gap_eV": 1.04, "levels": {"(−1/−3)": {"r²SCAN+rVV10's_level_as_percent_of_HSE06's_gap": 87, "G₀W₀'s_level_above_its_valence_band_eV": 0.95, "as_percent_of_its_gap": 91, "steps": [{"from_charge": -1, "to_charge": -2, "G₀W₀'s_level_with_the_atoms_held_eV": 1.36, "r²SCAN+rVV10's_relaxation_energy_eV": -0.04, "change_in_a_larger_supercell_eV": 0.26}, {"from_charge": -3, "to_charge": -2, "G₀W₀'s_level_with_the_atoms_held_eV": 0.18, "r²SCAN+rVV10's_relaxation_energy_eV": -0.04, "change_in_a_larger_supercell_eV": 0.1}]}}}}, "HSE06": {"method": {"name": "HSE06 supercell at one k-point, with the atoms relaxed from where r²SCAN+rVV10 left them after a search in PBEsol, and from the structures that were supplied afterwards, and corrected for its size, with r²SCAN+rVV10's changes of energy in a larger supercell of 100 atoms at four k-points", "program": "Our DFT code, after the semilocal runs in VASP 6.6.1, with our own scripts for the search, the relaxations and the size correction", "known_error": "As it's run here, against 9 measured levels of interstitials (all in Si or Ge), this method was 0.13 eV off on average, or 12% of the gap (28% at worst), where guessing mid-gap is 26% off. Any that it didn't find in the gap (2) count as at its edge. That missed our pass mark, since it lacked over a fifth of the levels. It gave no value for 1 more. For impurities of all sorts it missed our pass mark in Ge, since it lacked over a fifth of the levels and it often mistook the change from one guest to another: 30 levels were 24% of the gap off on average, and mostly too high. The tests of the method as it's run here weren't blind: the calculation, and our rules for which values count, were refined after results on those cases had been seen, though nothing was fitted to them."}, "values": {"host_band_gap_eV": 1.02, "stable_charges": [1, -1, -3], "further_charges_may_be_stable": true, "transition_levels": [{"charges": "+1/-1", "above_valence_band_eV": 0.69, "below_conduction_band_eV": 0.33}, {"charges": "-1/-3", "above_valence_band_eV": 0.89, "below_conduction_band_eV": 0.13}]}}, "DD-RSH-CAM": {"method": {"name": "DD-RSH-CAM supercell at one k-point, with the atoms relaxed from where r²SCAN+rVV10 left them after a search in PBEsol, and from the structures that were supplied afterwards, and corrected for its size, with r²SCAN+rVV10's changes of energy in a larger supercell of 100 atoms at four k-points", "program": "Our DFT code, after the semilocal runs in VASP 6.6.1, with our own scripts for the search, the relaxations and the size correction", "known_error": "As it's run here, against 9 measured levels of interstitials (all in Si or Ge), this method was 0.23 eV off on average, or 20% of the gap (54% at worst), and mostly too high, where guessing mid-gap is 26% off. Any that it didn't find in the gap (2) count as at its edge. That missed our pass mark, since it lacked over a fifth of the levels. It gave no value for 1 more. For impurities of all sorts it missed our pass mark in Ge, since it lacked over a fifth of the levels and it often mistook the change from one guest to another: 30 levels were 23% of the gap off on average, and mostly too high. The tests of the method as it's run here weren't blind: the calculation, and our rules for which values count, were refined after results on those cases had been seen, though nothing was fitted to them."}, "values": {"host_band_gap_eV": 0.94, "stable_charges": [1, -1, -3], "further_charges_may_be_stable": true, "transition_levels": [{"charges": "+1/-1", "above_valence_band_eV": 0.67, "below_conduction_band_eV": 0.26}, {"charges": "-1/-3", "above_valence_band_eV": 0.82, "below_conduction_band_eV": 0.11}]}}}, "formation_energy_from_the_elements_in_mid_gap": {"about": "The guest comes from its element at 0 K, and any atom that it replaces returns to its own, so no compound limits their chemical potentials. The Fermi level is in the middle of HSE06's gap, and each method has its own lowest charge there. The elements have r²SCAN's structures and magnetic orders in each method, but for weak moments and moves worth under 0.05 eV, and any change that r²SCAN found in a larger supercell is added in each. Unless it's noted otherwise, the r²SCAN and rev-vdW-DF2 values are VASP's, shifted by our DFT code's difference from it on single points in r²SCAN. The HSE06 value comes from the same code and supercells as its levels, with no dispersion forces. The rev-vdW-DF2 value comes from single points in VASP on r²SCAN's structures and spins, at each charge within 0.5 eV of the lowest in r²SCAN. HSE06's and rev-vdW-DF2's formation energies haven't been checked against measurements.", "r²SCAN+rVV10": {"program": "VASP, shifted towards our DFT code", "charge": 1, "energy_eV": 0.37}, "HSE06": {"program": "our DFT code", "charge": 1, "energy_eV": 0.19, "by_charge_with_fermi_level_at_valence_band_top_eV": {"+1": -0.32, "−1": 1.06, "−3": 2.84}}, "rev-vdW-DF2": {"program": "VASP, shifted towards our DFT code", "charge": 1, "energy_eV": 0.44}, "agreement": {"on_the_sign": "they agree", "spread_eV": 0.25, "spread_as_percent_of_the_mean_size": 75}}, "explaining_quantities": {"about": "These are for the first supercell, and the charges that came out stable, except those whose energy is only an estimate. Each functional relaxes from the last one's structure, and stops once it's predicted to gain under 8 meV more (16 in r²SCAN, after its first step), so distances may be a few hundredths of an Å off its own minimum, or still the last one's. One k-point can split bonds that should be equal, by as much as 6% for a soft centre in a narrow gap, and so a splitting of that size doesn't show a real distortion. A guest's move off its site may be false too. Orbitals are Kohn–Sham ones at the supercell's one k-point, which misses the band edges, and count from that functional's own valence-band top with no correction for the cell's charge, so they aren't transition levels. The nearest atoms needn't all be bonded.", "host_band_edges_on_r²SCAN+rVV10's_structure_with_the_mean_potentials_aligned": {"r²SCAN+rVV10": {"valence_band_top_eV": 0.0, "conduction_band_bottom_eV": 0.74}, "HSE06": {"valence_band_top_eV": -0.15, "conduction_band_bottom_eV": 0.91}}, "host_static_permittivity_in_r²SCAN_principal_values": [13.2, 77.5, 100.7], "r²SCAN+rVV10": {"moments_and_shares": "within VASP's atomic spheres", "by_charge": {"+1": {"nearest_atoms_Å": {"As": [2.33], "Se": [2.37, 2.37, 2.37]}, "largest_move_of_a_host_atom_Å": 0.7, "the_cell's_moment_μB": 0, "highest_filled_orbital": {"eV": -0.08, "percent_on_the_guest": 11}, "lowest_empty_orbital": {"percent_on_the_guest": 1}}, "-1": {"no_atom_moved_in_this_functional": true, "nearest_atoms_Å": {"Se": [2.32, 2.4, 2.4], "As": [2.34]}, "largest_move_of_a_host_atom_Å": 0.93, "the_cell's_moment_μB": 0, "highest_filled_orbital": {"eV": 0.13, "percent_on_the_guest": 9}, "lowest_empty_orbital": {"percent_on_the_guest": 1}}, "-3": {"nearest_atoms_Å": {"Se": [2.39, 2.4, 2.47, 2.53], "As": [2.93]}, "largest_move_of_a_host_atom_Å": 4.56, "the_cell's_moment_μB": 0, "highest_filled_orbital": {"eV": 0.06, "percent_on_the_guest": 22}, "lowest_empty_orbital": {"eV": 1.25, "percent_on_the_guest": 2}}}}, "HSE06": {"moments_and_shares": "Hirshfeld's and Voronoi's, in our DFT code", "by_charge": {"+1": {"nearest_atoms_Å": {"As": [2.36], "Se": [2.41, 2.41, 2.41]}, "largest_move_of_a_host_atom_Å": 0.69, "the_cell's_moment_μB": 0, "highest_filled_orbital": {"eV": -0.12, "percent_on_the_guest": 5}, "lowest_empty_orbital": {"eV": 1.34, "percent_on_the_guest": 0}}, "-1": {"nearest_atoms_Å": {"Se": [2.35, 2.42, 2.42], "As": [2.36]}, "largest_move_of_a_host_atom_Å": 1.0, "the_cell's_moment_μB": 0, "highest_filled_orbital": {"eV": 0.05, "percent_on_the_guest": 5}, "lowest_empty_orbital": {"eV": 1.32, "percent_on_the_guest": 0}}, "-3": {"nearest_atoms_Å": {"Se": [2.41, 2.43, 2.49, 2.57], "As": [3.0]}, "largest_move_of_a_host_atom_Å": 4.56, "the_cell's_moment_μB": 0, "highest_filled_orbital": {"eV": -0.04, "percent_on_the_guest": 6}, "lowest_empty_orbital": {"eV": 1.63, "percent_on_the_guest": 1}}}}, "DD-RSH-CAM": {"moments_and_shares": "Hirshfeld's and Voronoi's, in our DFT code", "by_charge": {"+1": {"nearest_atoms_Å": {"As": [2.43], "Se": [2.44, 2.44, 2.47]}, "largest_move_of_a_host_atom_Å": 0.65, "the_cell's_moment_μB": 0, "highest_filled_orbital": {"eV": -0.14, "percent_on_the_guest": 2}, "lowest_empty_orbital": {"eV": 1.26, "percent_on_the_guest": 0}}, "-1": {"nearest_atoms_Å": {"Se": [2.37, 2.44, 2.44], "As": [2.38]}, "largest_move_of_a_host_atom_Å": 1.03, "the_cell's_moment_μB": 0, "highest_filled_orbital": {"eV": 0.05, "percent_on_the_guest": 4}, "lowest_empty_orbital": {"eV": 1.25, "percent_on_the_guest": 0}}, "-3": {"nearest_atoms_Å": {"Se": [2.45, 2.46, 2.51, 2.59], "As": [3.01]}, "largest_move_of_a_host_atom_Å": 4.59, "the_cell's_moment_μB": 0, "highest_filled_orbital": {"eV": -0.06, "percent_on_the_guest": 3}, "lowest_empty_orbital": {"eV": 1.52, "percent_on_the_guest": 1}}}}}, "structure": {"host": {"relaxed_in": "r²SCAN+rVV10", "relaxed_by": "our DFT code", "cell": {"a": 13.681, "b": 3.733, "c": 9.505, "beta": 94.74}, "sites": [["As", "4i", 0.1153, 0, 0.4327], ["As", "4i", 0.2954, 0, 0.8623], ["Se", "4i", 0.131, 0, 0.966], ["Se", "4i", 0.2728, 0, 0.3345], ["Se", "4i", 0.4666, 0, 0.7111]], "starting_structure": "a measured one from the Crystallography Open Database"}, "defect_in_r²SCAN+rVV10": {"supercell_vectors_Å": [[-0.808, 0.0, 9.471], [6.841, -9.333, 0.016], [6.841, 9.333, 0.016]], "the_16_nearest_atoms_from_the_guest_by_charge_Å": {"+1": [["As", 2.05, 0.0, 1.11], ["Se", 0.51, -2.02, -1.12], ["Se", -1.06, 0.0, 2.12], ["Se", 0.51, 2.02, -1.12], ["Se", -2.99, -1.86, -0.34], ["Se", -3.0, 1.87, -0.35], ["Se", -1.45, 0.0, -3.38], ["As", -0.03, 1.88, 3.43], ["As", -0.02, -1.88, 3.46], ["As", 2.87, -1.9, -1.96], ["As", 2.87, 1.9, -1.97], ["Se", 2.3, 1.92, 2.64], ["Se", 2.3, -1.93, 2.64], ["Se", 4.0, -0.02, -0.24], ["As", 1.41, 3.78, 0.57], ["As", 1.39, -3.79, 0.58]], "-1": [["Se", -1.29, 0.0, 1.93], ["As", 2.21, 0.0, 0.76], ["Se", -0.06, -1.88, -1.48], ["Se", -0.06, 1.89, -1.48], ["As", -2.32, -1.85, -0.66], ["As", -2.32, 1.86, -0.66], ["As", -0.8, 0.01, -3.37], ["Se", 2.36, 1.92, 2.25], ["Se", 2.37, -1.92, 2.26], ["Se", -3.25, 0.0, -2.03], ["As", -0.25, -1.76, 3.42], ["As", -0.25, 1.77, 3.42], ["As", 1.29, -3.71, 0.79], ["As", 1.29, 3.72, 0.78], ["Se", -0.96, -3.65, 1.61], ["Se", -0.96, 3.66, 1.61]], "-3": [["Se", 0.57, -2.13, 0.92], ["Se", 0.71, 1.92, 1.25], ["Se", -2.44, -0.04, 0.39], ["Se", 0.7, 0.53, -2.37], ["As", 2.52, -0.74, -1.28], ["As", -1.85, 1.66, 2.24], ["As", -1.96, -1.88, 2.04], ["As", -0.2, 3.55, -0.23], ["Se", -1.86, -1.9, -2.65], ["Se", -2.18, 1.77, -2.56], ["As", -0.48, -3.84, -0.47], ["Se", 1.61, -2.36, -2.91], ["Se", -1.11, -0.16, 3.94], ["Se", 2.39, -0.08, 3.43], ["Se", 4.0, 1.74, 0.51], ["Se", -2.53, 3.56, 0.47]]}}}, "notes": {"on all the methods": ["Charges from +3 to −3 were calculated, in a supercell of 50 atoms whose images lie 9.5 Å apart. There, at one mean-value k-point, away from Γ, VASP relaxed 111 defect structures with PBEsol, and then, with r²SCAN+rVV10, the best at each charge that the defect held. A relaxation stops, often at its first step in the second functional, once it is predicted to gain under 4 meV more in the first or 8 meV in the second (16 after its first step), and that gain is counted. One that runs out of steps may have up to 50 meV left. The size correction (after Kumagai and Oba) uses a static permittivity of 13 to 101 by axis. Of the structures in PBEsol, 60 began from random places, at charges of +3, +2, +1, 0 and −1, and 21 of these came to no usable end. Where PBEsol left other forms near the best there, the lowest few were relaxed in r²SCAN+rVV10 too. Last, six in PBEsol began from the best structure of a nearby charge. That stage, with its finds carried to nearby charges, lowered the first supercell's own state by 0.08 eV at +1, 0.34 eV at 0 and 0.39 eV at −1. Since the first supercell's size can decide between close structures, two more of them, at a charge of +1, were relaxed in r²SCAN+rVV10 in a larger one too. No clearly lower state came of that. After all that, three more structures were supplied, since other runs of ours suggested a lower state or a further stable charge. At −2 there was one that we had reached by relaxations, at this charge or others, from a starting structure with the guest in a host atom's place and that atom beside it. At −1 and −3 there were two that we had reached by relaxations, at this charge or others, from a structure that our searches by DFT had found for another guest in this crystal. Each was relaxed in r²SCAN+rVV10 in the first supercell and, if it was sound there, in the larger one, which decides. That lowered r²SCAN+rVV10's own state by 0.22 eV at −1. At −2 and −3 it gave the only state that the defect holds by itself in r²SCAN+rVV10. This study's search in PBEsol hadn't reached −2 and −3. Each form that we had reached so was also tried in PBEsol at any nearby charge where it seemed promising, and only the best were supplied.", "But for what was supplied, only its likeliest places and some random ones were calculated, so a lower one may have been missed.", "A guest that takes a host atom's site, and leaves that atom between the others, can count as this defect too, but the search often misses such forms. The values aren't compared with those of the two as separate defects, which may cost less.", "Only the nearest neighbours are listed, so longer bonds may be left out.", "Every value leaves out spin–orbit coupling, which in r²SCAN+rVV10 hardly changes the host's gap.", "The host was relaxed with its symmetry kept. On a coarser k-mesh that both codes took, VASP's gap with the supercell's PAW files differs from our DFT code's in HSE06 by −0.013 eV (−1.2%), and in DD-RSH-CAM by +0.009 eV (+0.9%).", "DD-RSH-CAM's share of exact exchange comes from the electronic permittivity in r²SCAN, and wasn't made self-consistent. Fitted to the screening in the random-phase approximation on r²SCAN's bands, its inverse range is 1.22 Å⁻¹.", "The search can still miss a lower structure. In 91 settled defects of a random sample, twelve further random starting structures at each charge that they held lowered the least energy at some Fermi level by over 0.1 eV in 11, in r²SCAN's first supercell. The median of those falls was 0.4 eV (17% of the gap), and the largest 1.9 eV. Counting unstable charges too, 27 of 424 states fell by over 0.1 eV. This record's values include no such further random structures.", "At a charge of +1, 0 and −1, the stage with random starts replaced the search's earlier state, for a gain of under 0.5 eV. That earlier state may not have gone on to any larger supercell or hybrid, where it could be the lower. ", "To scale any error here, 0.1 eV is 9.4% of this crystal's gap in HSE06. The tests and other runs of ours that the methods' notes cite mostly used earlier builds of the programs."], "on r²SCAN+rVV10": ["Aligned by the mean electrostatic potential, HSE06's valence-band top lies 0.15 eV below r²SCAN+rVV10's, and its conduction-band bottom 0.17 eV above r²SCAN+rVV10's, whose gap is 0.74 eV with the supercell's settings. Unless it is said below, a deep level stays put while those edges move, so its depth changes by that edge's shift.", "With r²SCAN+rVV10, VASP also relaxed the states that are stable or nearly so in a larger supercell, of 100 atoms whose images lie 13.7 Å apart, and corrected them likewise. That changed their energies by +0.23 eV at +3, +0.07 eV at +2, +0.09 eV at +1, +0.08 eV at 0, +0.06 eV at −1, +0.31 eV at −2 and +0.42 eV at −3. In that cell they and the perfect crystal were last relaxed with four k-points in place of one, which by itself changed their energies by up to 0.08 eV, except that a state with a trapped or a widely spread carrier kept one, and takes that change from a state without it. The results include those changes, while the structures and the relaxation that follows a capture are the first cell's. Any other charge takes the change of the nearest one that was repeated. Counting from the valence-band top, the first cell alone gave (+1/−1) at 0.68 eV; (−1/−3) at 0.74 eV. A still larger cell might move (−1/−3) by up to as much again, either way.", "The level (+1/−1) takes more than one electron at once (negative U), and there the charge 0 lies 0.33 eV higher. The level (−1/−3) takes more than one electron at once (negative U), and there the charge −2 lies 0.59 eV higher.", "At a charge of +1, it has 1 As at 2.33 Å and 3 Se at 2.37 Å. At a charge of −1, it has 3 Se at 2.32 to 2.40 Å and 1 As at 2.34 Å, and one As atom has moved 0.9 Å away from it. At a charge of −3, it has 4 Se at 2.39 to 2.53 Å, and one As atom has moved 4.6 Å away from it.", "At a charge of +3 it or the atoms near it can rearrange, but the best such structure that was found misses being stable by 0.30 eV where it comes nearest: it has 6 Se at 2.52 to 2.69 Å.", "From its element at 0 K, whatever else that would form, it costs 0.33 eV less.", "At a charge of 0 the defect can capture an electron from the conduction-band bottom, which frees 0.72 eV. The atoms then rearrange, by 23.8 amu^½ Å in mass-weighted distance, and give 0.51 eV to phonons, so the emission peaks at 0.21 eV. Of that relaxation, 0.08 eV is the correction for the cell's size, mostly for the ions' polarisation beyond it. The motion and its forces are only those within the cell. An atom moves by 1.5 Å or more, even to the nearest copy of the final structure. Any error in HSE06's gap passes into these energies. So this capture's relaxation may include a step from one well to another, which one pair of parabolas doesn't describe, and no phonon energy, Huang–Rhys factor, barrier or width is given. This capture is at the level (0/−1), 0.34 eV above the valence-band top and 0.72 eV below the conduction-band bottom. That isn't among the levels above, since the state at a charge of 0 misses being stable by 0.33 eV where it comes nearest. In that state, with one unpaired electron, it has 2 As at 2.35 to 2.72 Å and 3 Se at 2.39 to 2.44 Å, and one As atom has moved 0.8 Å away from it. With the atoms held, the captured electron's level lies near its band as the supercell's own run has that, which needn't be at the edge from which these energies count. So it may be mixed with that band's states, which would weaken the forces, and the phonons' energy, the Huang–Rhys factor and any emission's width aren't settled. This isn't the light of a transition within Cu's own d or f shells, which wasn't calculated. By these energies so much of what the capture frees goes to phonons that it would hardly give light, so its peak is only for information. In our tests of an earlier version of this method in GaN, emission peaks were 0.15 to 0.9 eV too low, or 4 to 26% of its gap. This capture's relaxation rests on one k-point in the first supercell, and has no usable check on more. ", "Where Cu has a partly filled d or f shell, its levels are less sure, since r²SCAN misplaces such a shell. That near the conduction-band bottom, and at so high a charge, (−1/−3) may not lie in the gap at all, given the error of the correction for the cell's size. The study stops at a charge of −3, though the defect may have room for more electrons. So a level may be missing, and the formation energy too high where the Fermi level is high. No sure result came of the search for a distortion that traps an electron at a charge of +3, so a lower state at a charge of +2 may have been missed.", "At a charge of +2, where it isn't stable, the last carriers may be the band's own, which only so small a cell holds near the defect. The level (−1/−3) lies inside r²SCAN's own conduction band, and would leave the gap if it moved with that edge to HSE06's.", "The chemical potentials rest on energies at 0 K in r²SCAN+rVV10, by our DFT code, of the elements, the host and any competing phases, each relaxed within its symmetry and searched for lower magnetic states in small cells. Those phases were picked from lists of known and predicted crystals by earlier calculations and learned potentials' estimates, so one may have been missed. Unmeasured cells that seem to be only the host with a little of the guest weren't counted.", "The potentials depend on a compound of which our lists have no measured structure. If it isn't really so stable, the defect would usually cost less.", "By these energies, which may misrank them, this crystal lies at least 14 meV per atom above another form of its formula. Competing phases that are at least four fifths that formula were raised by as much for that part of their atoms, or that difference would count many times over.", "At a charge of −3 it has pushed one As so far that it may have taken that atom's site, and left that atom as the interstitial. The two may then cost less apart."], "on HSE06": ["Our DFT code then relaxed the perfect cell and eight of the defect's structures in HSE06, on the same lattice but without dispersion forces. The perfect cell's atoms moved by up to 0.03 Å, which gained 0.09 eV, and the defect's structures were given the same moves beforehand. The valence-band top and the gap of 1.02 eV are HSE06's by our DFT code for the crystal's own cell, whose atoms were relaxed likewise, but on a k-mesh and with its symmetry kept. That narrowed the gap by 0.04 eV.", "At each structure's end our DFT code searched for a lower electronic state, with the net spin free. The atoms were held in that search, so it can miss a state that is lower only once they have moved. For the states that count it found none more than 0.03 eV lower.", "Last, this hybrid relaxed the defect straight from each supplied structure. At −1, −2 and −3 that gave the state that counts, whose gain on relaxing is from there.", "With r²SCAN+rVV10, VASP also relaxed the states that are stable or nearly so in a larger supercell, of 100 atoms whose images lie 13.7 Å apart, and corrected them likewise. That changed their energies by +0.23 eV at +3, +0.07 eV at +2, +0.09 eV at +1, +0.08 eV at 0, +0.06 eV at −1, +0.31 eV at −2 and +0.42 eV at −3. In that cell they and the perfect crystal were last relaxed with four k-points in place of one, which by itself changed their energies by up to 0.08 eV, except that a state with a trapped or a widely spread carrier kept one, and takes that change from a state without it. HSE06 wasn't run in that cell, and its energies at those charges are given the same changes. A still larger cell might move a level by up to as much again, either way. Any other charge takes the change of the nearest one that was repeated.", "As the Fermi level rises through the gap, the defect's charge goes from +1 to −1, then −3. (+1/−1) lies 0.69 eV above the valence-band top and 0.33 eV below the conduction-band bottom. It takes more than one electron at once (negative U), and there the charge 0 lies 0.33 eV higher by a hydrogen-like estimate. (−1/−3) lies 0.89 eV above the valence-band top and 0.13 eV below the conduction-band bottom. It takes more than one electron at once (negative U), and there the charge −2 lies 0.67 eV higher.", "Counting from the valence-band top, the study from r²SCAN+rVV10's energies, in HSE06's gap of 1.06 eV on r²SCAN's structure, has (+1/−1) at 0.67 eV; (−1/−3) at 0.92 eV.", "At a charge of +1, it has 1 As at 2.36 Å and 3 Se at 2.41 Å. At a charge of −1, it has 3 Se at 2.35 to 2.42 Å and 1 As at 2.36 Å, and one As atom has moved 1.0 Å away from it. At a charge of −3, it has 4 Se at 2.41 to 2.57 Å, and one As atom has moved 4.6 Å away from it.", "In HSE06 some of the charge is in a band at a charge of +3 and +2, so those are left out.", "The defect's own relaxation in HSE06 gained 0.04 eV at +1, 0.03 eV at 0, 0.05 eV at −1, 0.04 eV at −2 and 0.09 eV at −3.", "Where Cu has a partly filled d or f shell, its levels are less sure, since its starting structures and spins come mostly from semilocal functionals, and a hybrid too can misplace such a shell. That near the conduction-band bottom, and at so high a charge, (−1/−3) may not lie in the gap at all, given the error of the correction for the cell's size. The study stops at a charge of −3, though the defect may have room for more electrons. So a level may be missing where the Fermi level is high. No sure result came of the search for a distortion that traps an electron at a charge of +3, so a lower state at a charge of +2 may have been missed.", "At a charge of −3 it has in effect taken one As's site in the first supercell, so the atom without a site is the host's."], "on DD-RSH-CAM": ["Our DFT code then relaxed the perfect cell and eight of the defect's structures in DD-RSH-CAM, on the same lattice but without dispersion forces. The perfect cell's atoms moved by up to 0.02 Å, which gained 0.05 eV, and the defect's structures were given the same moves beforehand. The valence-band top and the gap of 0.94 eV are DD-RSH-CAM's by our DFT code for the crystal's own cell, whose atoms were relaxed likewise, but on a k-mesh and with its symmetry kept. That narrowed the gap by 0.02 eV. DD-RSH-CAM's share of exact exchange falls from 100% at short range to 6% at long range, which is the inverse of the crystal's electronic permittivity, and is half way between at 0.4 Å.", "At each structure's end our DFT code searched for a lower electronic state, with the net spin free. The atoms were held in that search, so it can miss a state that is lower only once they have moved. For the states that count it found none more than 0.03 eV lower.", "Last, this hybrid relaxed the defect straight from each supplied structure. At −1, −2 and −3 that gave the state that counts, whose gain on relaxing is from there.", "With r²SCAN+rVV10, VASP also relaxed the states that are stable or nearly so in a larger supercell, of 100 atoms whose images lie 13.7 Å apart, and corrected them likewise. That changed their energies by +0.23 eV at +3, +0.07 eV at +2, +0.09 eV at +1, +0.08 eV at 0, +0.06 eV at −1, +0.31 eV at −2 and +0.42 eV at −3. In that cell they and the perfect crystal were last relaxed with four k-points in place of one, which by itself changed their energies by up to 0.08 eV, except that a state with a trapped or a widely spread carrier kept one, and takes that change from a state without it. DD-RSH-CAM wasn't run in that cell, and its energies at those charges are given the same changes. A still larger cell might move a level by up to as much again, either way. Any other charge takes the change of the nearest one that was repeated.", "As the Fermi level rises through the gap, the defect's charge goes from +1 to −1, then −3. (+1/−1) lies 0.67 eV above the valence-band top and 0.26 eV below the conduction-band bottom. It takes more than one electron at once (negative U), and there the charge 0 lies 0.26 eV higher by a hydrogen-like estimate. (−1/−3) lies 0.82 eV above the valence-band top and 0.11 eV below the conduction-band bottom. It takes more than one electron at once (negative U), and there the charge −2 lies 0.50 eV higher.", "Counting from the valence-band top, the study from r²SCAN+rVV10's energies, in HSE06's gap of 1.1 eV, has (+1/−1) at 0.67 eV; (−1/−3) at 0.92 eV. That puts (+1/−1) 0.39 eV and (−1/−3) 0.14 eV below HSE06's conduction-band bottom.", "At a charge of +1, it has 1 As at 2.43 Å and 3 Se at 2.44 to 2.47 Å. At a charge of −1, it has 3 Se at 2.37 to 2.44 Å and 1 As at 2.38 Å, and one As atom has moved 1.0 Å away from it. At a charge of −3, it has 4 Se at 2.45 to 2.59 Å, and one As atom has moved 4.6 Å away from it.", "In DD-RSH-CAM some of the charge is in a band at a charge of +3 and +2, so those are left out.", "The defect's own relaxation in DD-RSH-CAM gained 0.10 eV at +1, 0.07 eV at 0, 0.07 eV at −1, 0.14 eV at −2 and 0.09 eV at −3.", "The following capture's numbers are only for information, and aren't settled, since one of its two states isn't counted as stable. At a charge of −2 the defect can capture an electron from the conduction-band bottom, which frees 0.61 eV. The atoms then rearrange, by 55.8 amu^½ Å in mass-weighted distance, and give 0.98 eV to phonons, which is more than that, so it gives off no light. Of that relaxation, 0.18 eV is the correction for the cell's size, mostly for the ions' polarisation beyond it. The motion and its forces are only those within the cell. An atom moves by 1.5 Å or more, even to the nearest copy of the final structure. Any error in DD-RSH-CAM's gap passes into these energies. So this capture's relaxation may include a step from one well to another, which one pair of parabolas doesn't describe, and no phonon energy, Huang–Rhys factor, barrier or width is given. This capture is at the level (−2/−3), 0.33 eV above the valence-band top and 0.61 eV below the conduction-band bottom. That isn't among the levels above, since the state at a charge of −2 misses being stable by 0.50 eV where it comes nearest. In that state, with one unpaired electron and 64% of the atoms' spin on one Cu, it has 1 As at 2.42 Å and 4 Se at 2.47 to 2.65 Å, and one As atom has moved 2.3 Å away from it.", "Where Cu has a partly filled d or f shell, its levels are less sure, since its starting structures and spins come mostly from semilocal functionals, and a hybrid too can misplace such a shell. That near the conduction-band bottom, and at so high a charge, (−1/−3) may not lie in the gap at all, given the error of the correction for the cell's size. The study stops at a charge of −3, though the defect may have room for more electrons. So a level may be missing where the Fermi level is high. No sure result came of the search for a distortion that traps an electron at a charge of +3, so a lower state at a charge of +2 may have been missed.", "These further numbers aren't settled. A state at a charge of +2 isn't counted, since some of the charge is in a band. If it is counted, then by DD-RSH-CAM's own states, at +3, +2, +1, 0, −1, −2 and −3, (+2/+1) lies 0.06 eV above the valence-band top. The energy of so spread a hole depends on the cell. At its one k-point, the perfect crystal's highest filled level lies 0.16 eV below the valence-band top, and the hole gains up to 0.10 eV by exchange with itself.", "At a charge of −3 it has in effect taken one As's site in the first supercell, so the atom without a site is the host's."]}, "run_times": ["HSE06 single point, with a search for lower states, in our DFT code (50 atoms): 225 s on 8 vCPUs (AMD EPYC).", "HSE06 relaxation, with a search for lower states, in our DFT code, 6 runs (50 to 51 atoms): 199 to 2,035 s each on 8 vCPUs (AMD EPYC, Intel Xeon).", "HSE06 band edges of the host in our DFT code, 2 runs (10 atoms): 55 to 75 s each on 16 vCPUs (Intel Xeon).", "HSE06 relaxation of the host's own cell in our DFT code (10 atoms): 69 s on 8 vCPUs (AMD EPYC).", "DD-RSH-CAM single point, with a search for lower states, in our DFT code (50 atoms): 392 s on 8 vCPUs (Intel Xeon).", "DD-RSH-CAM relaxation, with a search for lower states, in our DFT code, 6 runs (50 to 51 atoms): 238 to 1,799 s each on 8 vCPUs (AMD EPYC, Intel Xeon).", "DD-RSH-CAM band edges of the host in our DFT code, 2 runs (10 atoms): 70 to 75 s each on 16 vCPUs (AMD EPYC, Intel Xeon).", "DD-RSH-CAM relaxation of the host's own cell in our DFT code (10 atoms): 66 s on 8 vCPUs (AMD EPYC).", "HSE06 relaxation, with a search for lower states, in our DFT code, 3 runs (51 atoms): 17 to 22 s each on one H100.", "DD-RSH-CAM relaxation, with a search for lower states, in our DFT code, 4 runs (51 atoms): 23 to 47 s each on one H100.", "DD-RSH-CAM single point, with a search for lower states, in our DFT code (51 atoms): 12 s on one H100.", "HSE06 single point of a reference in our DFT code (1 atoms): 14 s on 8 vCPUs (AMD EPYC).", "r²SCAN+rVV10 single point, with a search for lower states, in our DFT code, 4 runs (50 to 51 atoms): 43 to 86 s each on 8 vCPUs (AMD EPYC, AMD EPYC 9755).", "r²SCAN+rVV10 single point of a reference in our DFT code (1 atoms): 3 s on 8 vCPUs (AMD EPYC).", "G₀W₀ of the host in our DFT code (10 atoms): 166 s on 16 vCPUs (Intel Xeon).", "G₀W₀ of a doped supercell in our DFT code, 2 runs (51 atoms): 118 to 215 s each on 16 vCPUs (AMD EPYC 9755)."]}